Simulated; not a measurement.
{"what": "Modifying a surface, as before an etch: added HF, on a rearranged form of amorphous Al₂O₃ with F", "coverage": "1 HF molecule in the cell, which is 0.9 per nm²", "series": "The coverage changes, through 1, 2, 4, 6 and 8 in the cell.", "method": "Plane-wave PAW DFT in our DFT code, with a smooth cutoff centred on 570 eV, a Γ-centred 2×2 mesh, a dipole correction, and Gaussian smearing of 0.02 eV, extrapolated to zero. Slabs and gases were relaxed in r²SCAN+rVV10. RPBE, rev-vdW-DF2 and HSE06 are single points on the r²SCAN+rVV10 structures and lattice, and of those only rev-vdW-DF2 has dispersion. The cell keeps the untreated lattice, so a modified layer can be strained. Energies have no zero-point, thermal or spin–orbit terms, and none is a barrier. Each slab's energy had a search for lower electronic states, spin-polarised ones included (a lighter one in HSE06). Each gas is the lowest of a few shapes, in each functional's own lowest spin, which needn't be the measured ground state.", "starting_surface": "Al₃₆F₈H₆O₅₃, over 110.9 Å². The slab was cut from a glass that the learned potential PET-MAD-S 1.6 quenched from the melt, and that r²SCAN+rVV10 relaxed to zero stress. Its lower part is held, and carries three split water molecules. That potential placed the water, and annealed the slab, and r²SCAN+rVV10 then chose among several forms. The top's F atoms took the places of the hydroxyls from four split water molecules. This is one patch of 1.1 nm² of one glass, whose sites differ from each other and from other patches'. All that, and any count in its name, describes the surface as it was first made. A further search with nothing added, on learned potentials and then in DFT, found a rearranged form, which is the start here. Its energy against the first, in eV a cell, is -1.16 in r²SCAN+rVV10, -1.45 in RPBE and -1.20 in rev-vdW-DF2. Back bonds broken: 5 Al–O and 3 Al–F. New ones: 3 Al–F and 3 Al–O. Some F has gone into the slab, down to 3.7 Å under the first form's top cation. Atoms other than H, N, O, S and halogens that lie over 1.2 Å from the first places that they best match: 1 Al (up to 1.8 Å; 1 lifted, by up to 1.6). A real surface needn't have this form.", "search": "Basin hopping with short anneals, on the learned potentials PET-MAD-XS and PET-MAD-S (1.6), which have no spin, tried 4,388 structures, with the added atoms on the surface, in its bonds and beneath it. The lowest from a search that began on the surface as it was first made was a start and a candidate too. The surface's own atoms could move, but none was added or lost. A structure didn't count if a molecule had come off (but for a hydride that hydrogen bonds hold), if two like added atoms had bonded, if one lay among the held atoms, or if it stood over 6 Å above the starting top. DFT calculated 17 of them and relaxed 3, with PET-MAD-S choosing the optimiser's steps. The lowest in this cell needn't be the real surface's form, nor one that it can reach.", "known_errors": "This surface's values haven't been checked against measurements. On elemental metals, r²SCAN+rVV10 overbound 14 measured adatoms by a mean 12% of their bonds (0.41 eV), and RPBE erred by 5%. Against nine measured enthalpies of reactions among main-group gases, the bare electronic energies were off by a mean 2% (0.16 eV) in r²SCAN+rVV10, 8% in RPBE, 5% in rev-vdW-DF2 and 2% in HSE06. Against four of tungsten's fluorides, which also lack spin–orbit coupling, r²SCAN+rVV10 overbound by a mean 7% (0.9 eV). Removal energies haven't been checked against measurements, and aren't etch rates. They can jump by several eV between coverages, with how well the hole heals. Of about 1,600 whose remaining atoms another calculation also reached, a fifth were over 10% lower with the rest in its lowest known form. RPBE's removal energies can be far below the others'. In one test each on Si, TiN and HfO₂, relaxing the slabs in RPBE at its own volume raised them by 1, 5 and 19% (up to 0.65 eV), which closed under a fifth of that difference. A second search, twice as hard and from another seed, ended over 0.05 eV a cell above or below the first in 3 of 78 plain overlayers, and in 33 of 76 rebuilt layers. Those 33 differed by a median 3% of the mean reaction energy (0.04 eV), and four by over 10%. On the same structures and one k-point, VASP differed from our DFT code by a mean 0.7% in both 173 reaction energies (0.01 eV) and 100 removal energies (0.03 eV). Lower structures can still have been missed. A rebuilt layer's shift of levels depends on the structure that its search ended in, which all the methods share. In 76 such layers a second search moved it by a mean 22% (0.24 eV) in r²SCAN+rVV10, and by up to 2 eV, with a change of sign. It moved 78 plain overlayers' shifts by a mean 4%, and seven of those by 0.05 to 0.5 eV.", "lowest_structure_in_r²SCAN+rVV10": "Back bonds broken in the cell: 1. Added atoms that lie beneath a neighbour, other than H on N, O or a halogen: 0. Still whole: 0 of the 1 HF.", "reaction_energies_eV (negative is downhill)": [{"reaction": "HF(g) → HF(surface, split or whole)", "mean_from_the_starting_surface": {"r²SCAN+rVV10": -1.71, "RPBE": -1.26, "rev-vdW-DF2": -1.53, "HSE06": -1.55}, "methods_on_its_sign": "they agree"}], "taking_off_an_atom": {"about": "The energy to take one atom of the surface into the gas, alone or with ligands from within 5 Å. PET-MAD-S ranked up to 12 unlike atoms that have enough within that reach, mostly with only their own and the nearest others, and DFT relaxed what the easiest of those left behind. That had no further search, so each value is an upper bound on its reaction's energy in this cell. A lone atom was taken from a modified site. Bonds and moves are net changes, since a like atom can drop into the hole. Only these products were tried.", "from_this_surface": [{"leaves_as": "AlF₃(g)", "its_unpaired_electrons_in_r²SCAN+rVV10": 0, "energy_eV": {"r²SCAN+rVV10": 4.16, "RPBE": 3.15, "rev-vdW-DF2": 3.83, "HSE06": 3.64}, "methods_on_the_sign": "they agree", "bonds_cut": {"Al–O": 2, "Al–F": 1}, "its_ligands": "It had 2 of its 3 ligands, and took 1 from other atoms.", "atoms_tried": 9, "largest_move_of_the_rest_Å": 1.16}]}, "the_modified_layer": {"about": "All in r²SCAN+rVV10, as means over each group. For the surface's own atoms, two numbers are the values before and after the modification. Bonds are judged by distance. A back bond joins two of the starting surface's atoms, other than H and terminal groups, and counts as broken once it's 25% longer or another atom has gone into it. ICOHP (more negative for a stronger covalent bond, and not a bond energy) and the bond order ICOBI come from our DFT code's own, still provisional projection, and compare only between bonds of the same elements. Bader's charges are left out where their basins are in doubt. Löwdin's depend on the projection, and show only trends.", "added_atoms": [{"atoms": "1 F, bonded to 1 Al", "height_over_those_Å": 1.14, "Bader_charge_e": -0.88, "Löwdin_charge_e": -0.53, "F–Al": {"length_Å": 1.646, "ICOHP_eV": -7.71, "ICOBI": 0.64}}, {"atoms": "1 H, bonded to 1 O", "height_over_those_Å": 0.44, "Bader_charge_e": 0.66, "Löwdin_charge_e": 0.43, "H–O": {"length_Å": 0.981, "ICOHP_eV": -9.12, "ICOBI": 0.73}}], "lowest_and_highest_added_atom_over_the_starting_top_Å": [-1.72, -0.01], "mean_distance_to_the_nearest_like_added_atom_Å": {"F": 10.36, "H": 10.36}, "the_surface's_atoms": [{"atoms": "1 Al, bonded to 1 F of the added atoms", "rise_Å": 0.77, "Bader_charge_e": [2.59, 2.6], "change_of_Löwdin_charge_e": 0.07, "back_bonds_an_atom": {"before": 3.0, "kept": 2.0, "broken": 1.0}, "kept_back_bonds": {"to": "O", "length_Å": [1.821, 1.808], "ICOHP_eV": [-5.5, -5.39], "ICOBI": [0.518, 0.507]}}, {"atoms": "1 O, bonded to 1 H of the added atoms", "rise_Å": 0.28, "Bader_charge_e": [-1.71, -1.52], "change_of_Löwdin_charge_e": 0.11, "back_bonds_an_atom": {"before": 3.0, "kept": 2.0, "broken": 1.0}, "kept_back_bonds": {"to": "Al", "length_Å": [1.833, 1.829], "ICOHP_eV": [-5.59, -5.53], "ICOBI": [0.52, 0.502]}}], "broken_back_bonds_in_the_cell": 1}, "levels_eV": {"about": "The edges are the highest filled and lowest empty levels on the mesh, from the vacuum over the top face. The whole slab's are often states of its untreated back, so the upper half's take only levels with a third or more of their weight above about the starting slab's middle, and can jump by 1 eV or more as a level crosses that share. They are a thin slab's, which may be surface states, and aren't the bulk's ionisation energy or electron affinity.", "edges": {"r²SCAN+rVV10": {"before": {"whole_slab": [-8.77, -4.01], "upper_half": [-8.82, -3.23]}, "after": {"whole_slab": [-8.82, -4.03], "upper_half": [-8.86, -3.25]}}, "HSE06": {"before": {"whole_slab": [-9.63, -3.83], "upper_half": [-9.7, -3.15]}, "after": {"whole_slab": [-9.69, -3.86], "upper_half": [-9.74, -3.17]}}}, "rise_of_the_vacuum_level_over_the_held_atoms'_potential": {"r²SCAN+rVV10": 0.04, "RPBE": 0.04, "rev-vdW-DF2": 0.03, "HSE06": 0.04}}, "other_structures": {"others_that_r²SCAN+rVV10_relaxed_to_within_0.01_to_0.2_eV_a_cell": 0, "some_with_other_sites_or_bonds (which needn't be the next lowest)": [{"r²SCAN+rVV10_energy_above_this_one_eV_a_cell": 0.37, "added_atoms": "1 F bonded to 2 Al, with at least one of those over 0.6 Å above it; 1 H bonded to 1 O. Broken bonds of the surface's own: 1."}, {"r²SCAN+rVV10_energy_above_this_one_eV_a_cell": 0.57, "added_atoms": "1 F bonded to 1 Al; 1 H bonded to 1 O. Broken bonds of the surface's own: 0."}]}, "structure": {"about": "Relaxed in r²SCAN+rVV10, in Cartesian Å, and without its 64 deepest atoms.", "cell": [[10.363, 0.0, 0.0], [-0.074, 10.699, 0.0], [0.0, 0.0, 31.0]], "added": ["F 5.90 10.56 13.38", "H 9.87 0.51 11.67"], "others": ["F 9.43 2.62 13.67", "F 5.10 3.07 13.25", "F 8.63 10.19 12.47", "Al 7.14 0.05 12.23", "Al 8.93 2.56 12.11", "O 7.31 1.82 11.94", "F 8.89 6.64 11.84", "Al 5.84 2.85 11.79", "O 8.83 4.09 11.28", "O 10.02 1.37 11.22", "F 1.09 7.98 11.15", "O 6.15 4.51 11.14", "Al 7.67 5.51 11.05", "O 3.47 9.80 11.04", "O 3.49 6.66 10.88", "O 6.36 9.88 10.81", "O 6.50 6.94 10.75", "O 4.90 1.72 10.72", "Al 2.80 8.30 10.66", "O 3.37 4.05 10.65", "O 0.61 5.52 10.54", "Al 5.09 5.83 10.41", "Al 9.95 7.02 10.41", "Al 4.81 10.66 10.40", "Al 2.33 5.36 10.31", "O 8.80 8.53 9.99", "Al 7.01 8.44 9.94", "Al 3.63 2.57 9.83", "F 0.63 3.10 9.79", "Al 9.76 4.36 9.72", "Al 0.63 1.28 9.69", "O 0.87 10.22 9.57", "O 8.65 5.87 9.50", "O 2.42 1.41 9.36", "F 8.28 3.17 9.06", "Al 10.02 9.17 8.91", "O 2.71 8.51 8.88", "Al 2.58 10.36 8.68", "O 0.25 7.45 8.68"]}, "run_times": ["r²SCAN+rVV10 relaxation of the starting surface in our DFT code, with other functionals' single points, 2 runs (103 atoms): 857 to 1,030 s each on 16 vCPUs (Intel Xeon).", "r²SCAN+rVV10 relaxations of a gas in our DFT code, with other functionals' single points, 2 runs (2 to 4 atoms): 85 to 1,851 s each on 8 vCPUs (AMD EPYC).", "relaxations with the treatment undone, on the learned potential PET-MAD-S (1.6): 36 s on 16 vCPUs (Intel Xeon 6975P-C).", "HSE06 single points in our DFT code, from r²SCAN+rVV10's states, 2 runs (103 to 105 atoms): 417 to 1,109 s each on 32 vCPUs (Intel Xeon).", "basin hopping on the learned potentials PET-MAD-XS and PET-MAD-S (1.6), 3 runs (105 atoms): 1,144 to 1,858 s each on 16 vCPUs (AMD EPYC, Intel Xeon).", "r²SCAN+rVV10 relaxations of a coverage's candidates in our DFT code, with other functionals' single points (105 atoms): 1,220 s on 16 vCPUs (AMD EPYC).", "r²SCAN+rVV10 relaxations of the surfaces that products leave behind, in our DFT code, with other functionals' single points (101 atoms): 789 s on 16 vCPUs (Intel Xeon)."]}